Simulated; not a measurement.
{"formula": "CrWO3", "space_group": "P2_1/c", "property": "lattice thermal conductivity", "of": {"temperature_K": 300}, "method": {"name": "the phonons' Boltzmann equation with three-phonon, four-phonon and isotope scattering but none by spins, and wave-like tunnelling between branches, on forces from r²SCAN+U", "program": "The DFT code, phono3py 4.13 and FourPhonon 1.3, with our own scripts for the force constants", "known_error": "In our test of r²SCAN near 300 K on 44 crystals that are bonded in three dimensions, it lay typically 13% above single crystals' measured values and 50% above polycrystals', and one in ten was off by a factor of 2. None of those was a metal or a magnet, or held hydrogen."}, "notes": ["Cr and W are ordered here on sites with like surroundings, over which a real sample may mix them at random. The conductivity is the ordered model's. Scattering by disorder is left out, so the disordered alloy's may be several times lower, above all where it mixes unlike masses.", "The conductivity is a mean over directions, for the perfect lattice as it is at 0 K, whether or not that survives to this temperature.", "The force constants were fitted to the forces in 36 randomly displaced supercells, with Born charges found by perturbation theory with PBEsol+U, on the crystal as relaxed in that, with a U of 2.8 eV on Cr and 6.2 eV on W.", "The forces are those of the antiferromagnetic state that was calculated, at 0 K. Heat that the spins carry is left out, and so is their scattering of phonons. That scattering would lower the lattice's part, above all where the spins are disordered. In our test at 300 K, MnF₂, MnO and MnTe, and NiO and Fe₂O₃ with a U, came out at 0.7 to 1.4 times their measured conductivities, but Cr₂O₃ at 3.4 times.", "The strongest bonds set the cubic forces' share, which says little of a loosely held atom.", "The carriers' medians are weighted by the heat that each mode carries, and that of the free path needn't be the product of the other two. These medians follow whichever modes still carry the heat, so more scattering can raise them.", "Branches are counted from the lowest at each wavevector.", "The phonons' mesh has 315 wavevectors, and a listed mode's share of the heat is that of all its equivalent wavevectors together. The modes nearest Γ also stand for the longer waves that the mesh misses, so their shares, and those of the lowest frequencies, depend on the mesh.", "Tunnelling between branches is in the conductivity, and is left out of the shares of the heat and of the medians.", "The heat capacity and the diffusivity too are the vibrations' alone.", "Wavevectors q are in the reciprocal axes of the conventional cell.", "The values leave out spin–orbit coupling.", "The remaining notes are on the crystal's structure and ground state.", "The gap in r²SCAN+U may be too narrow, but a U on Mo or W can also open a gap in a crystal that is really a metal.", "The magnetic orders were compared without spin–orbit coupling, which is strong on W, and can change which is lowest.", "r²SCAN+U can choose the wrong magnetic order, or give one to a crystal that really has none."], "caution": "The crystal's structure or ground state is in some doubt; see the notes after the results.", "structure": {"cell": {"a": 5.696, "b": 5.308, "c": 7.491, "beta": 97.8}, "sites": [["Cr", "4e", 0.1031, 0.2483, 0.0734], ["W", "4e", 0.283, 0.7411, 0.2625], ["O", "4e", 0.0685, 0.0749, 0.3329], ["O", "4e", 0.2246, 0.579, 0.5112], ["O", "4e", 0.3951, 0.091, 0.6663]], "relaxed_in": "r²SCAN+U (U = 1 eV on Cr and 3 eV on W)", "starting_structure": "a calculated one from the Open Quantum Materials Database"}, "values": {"conductivity_W_per_m_K": 10, "conductivity_by_axis_W_per_m_K": {"a": 11, "b": 11, "c": 9.1}, "principal_conductivities_W_per_m_K": [8.9, 11, 11], "isotopically_pure_conductivity_W_per_m_K": 10, "conductivity_in_100_nm_grains_W_per_m_K": 6.0, "conductivity_by_axis_within_one_100_nm_grain_W_per_m_K": {"a": 5.7, "b": 6.3, "c": 5.9}, "frequency_below_which_heat_is_carried_in_100_nm_grains_cm-1": {"50%": 80, "90%": 154}, "percent_of_heat_by_the_lowest_three_branches_in_100_nm_grains": 70, "lattice_thermal_diffusivity_mm2_per_s": 3.6, "isochoric_heat_capacity_MJ_per_m3_K": 2.83, "heat_carriers": {"median_free_path_nm": 61, "median_speed_km_per_s": 3.0, "median_lifetime_ps": 17, "percent_of_heat_capacity_that_carries_half_the_heat": 0.96}, "frequency_below_which_heat_is_carried_cm-1": {"50%": 66, "90%": 127}, "percent_of_heat_by_frequency_cm-1": {"0 to 20": 5, "20 to 40": 14, "40 to 60": 26, "60 to 80": 21, "80 to 100": 15, "100 to 120": 7, "120 to 140": 4, "140 to 160": 2, "160 to 180": 1, "over 180": 4}, "percent_of_heat_by_branch": {"1": 32, "2": 25, "3": 24, "4": 4, "5": 3, "6": 2, "7 to 60": 10}, "modes_that_carry_the_most_heat": [{"branch": 3, "at": "q = (1/7, 0, 0)", "equivalent_wavevectors": 2, "frequency_cm-1": 48, "speed_km_per_s": 5.6, "lifetime_ps": 57, "percent_of_heat": 4.0}, {"branch": 3, "at": "q = (0, 1/9, 0)", "equivalent_wavevectors": 2, "frequency_cm-1": 44, "speed_km_per_s": 6.1, "lifetime_ps": 53, "percent_of_heat": 3.4}, {"branch": 3, "at": "q = (1/7, 1/9, 0)", "equivalent_wavevectors": 4, "frequency_cm-1": 66, "speed_km_per_s": 5.7, "lifetime_ps": 26, "percent_of_heat": 3.1}, {"branch": 1, "at": "q = (0, 0, 1/5)", "equivalent_wavevectors": 2, "frequency_cm-1": 20, "speed_km_per_s": 3.5, "lifetime_ps": 88, "percent_of_heat": 2.5}, {"branch": 1, "at": "q = (1/7, 0, 0)", "equivalent_wavevectors": 2, "frequency_cm-1": 18, "speed_km_per_s": 2.4, "lifetime_ps": 150, "percent_of_heat": 2.0}, {"branch": 2, "at": "q = (1/7, 1/9, 0)", "equivalent_wavevectors": 4, "frequency_cm-1": 36, "speed_km_per_s": 3.3, "lifetime_ps": 49, "percent_of_heat": 1.9}, {"branch": 3, "at": "q = (0, 1/9, 1/5)", "equivalent_wavevectors": 4, "frequency_cm-1": 67, "speed_km_per_s": 5.5, "lifetime_ps": 14, "percent_of_heat": 1.6}, {"branch": 1, "at": "q = (1/7, 1/9, −1/5)", "equivalent_wavevectors": 4, "frequency_cm-1": 34, "speed_km_per_s": 2.7, "lifetime_ps": 63, "percent_of_heat": 1.6}], "heat_capacity_weighted_anharmonic_linewidth_percent_of_frequency": 1.4, "cubic_forces_at_classical_thermal_displacements_percent_of_harmonic": 16, "four_phonon_percent_of_heat_carrying_phonons_scattering": 4, "tunnelling_percent_of_conductivity": 2}, "ground_state": {"method": "r²SCAN+U", "program": "dft", "energy_above_hull_meV_per_atom": 266, "magnetic_order": "antiferromagnetic"}, "notes_on_the_results": {"notes": ["The direction of the lowest principal value lies 18° from c.", "The conductivity would be 4% higher without four-phonon scattering, and unchanged in the relaxation-time approximation.", "Our own correction for the longest sound waves, which phono3py's mesh samples poorly, gives 15% of the conductivity.", "The grains' walls are taken to scatter every phonon. The conductivity in grains includes 0.23 W/(m K) of tunnelling, which was calculated again with the walls' scattering added to the modes' widths. The values by axis within one grain include tunnelling.", "By the fitted force constants, the lowest optical mode at Γ is 92 cm⁻¹, moving the atoms mostly along a, with 86% of its kinetic energy on W; and the lowest mode of the waves that double the cell, at q = (1/2, 0, 0), is 51 cm⁻¹, moving the atoms mostly along c, with 65% of its kinetic energy on W, 21% on Cr and 15% on O. A mode can be low because its atoms are heavy, so these shares needn't show which atom is held most loosely.", "A separate calculation of its harmonic spectrum, by frozen waves, found no imaginary mode at its own wavevectors.", "The remaining notes are on the crystal's structure and ground state.", "The crystal's relaxation began in space group R-3c with 10 atoms in the primitive cell, and didn't keep that symmetry.", "The lowest calculated mixture of competing phases rests on the fitted energy of W, with which that metal's compounds are usually off by 0.1 eV for each of its atoms, and seldom by over 0.3. Alloys and other metal-rich compounds of W are left out in r²SCAN+U, and one of them might lower the mixture.", "Against the structure on which the magnetic orders were first compared, the lowest one's relaxation strains the crystal by up to 6.2% and shifts atoms by up to 1.07 Å."]}, "run_times": {"this_property": ["Drawing of randomly displaced supercells: 3 s on 4 vCPUs (AMD EPYC).", "r²SCAN+U single point, 40 runs (spin-polarised): from 51 s (160 atoms, 4 k-points) to 6.8 min (200 atoms, 12 k-points) on 16 vCPUs (AMD EPYC), summing to 80 min.", "PBEsol+U single point, 3 runs (40 atoms, spin-polarised): from 12 s (24 k-points) to 27 s (96 k-points) on 16 vCPUs (AMD EPYC), summing to 64 s.", "PBEsol+U relaxation (40 atoms, 48 k-points, spin-polarised, 7 steps): 40 s on 16 vCPUs (AMD EPYC).", "PBEsol+U single point with band energies, 2 runs (40 atoms, 80 k-points, spin-polarised): 28 s (bands at 21 k-points) and 87 s (bands at 113 k-points) on 16 vCPUs (AMD EPYC).", "PBEsol+U DFPT permittivity and Born charges with their ground state (40 atoms, 48 k-points, further k-points of its own for the field's response, spin-polarised): 2.6 min on 16 vCPUs (AMD EPYC).", "phono3py and FourPhonon, phonon Boltzmann transport with three-phonon scattering and randomly sampled four-phonon processes, after a fit of force constants to given forces (20 atoms, 315 three-phonon q-points): 4.2 min on 16 vCPUs (AMD EPYC).", "Together these used 24 vCPU-hours."]}}